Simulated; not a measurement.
{"formula": "TmAu", "space_group": "Pm-3m", "property": "relaxed structure and ground state", "method": {"name": "PBE+D3", "program": "our DFT code", "in_general": "The crystal is relaxed with density functional theory in our DFT code, a plane-wave PAW code, using PBE+D3, with spin. That is PBE, a GGA functional, with the D3(BJ) correction for dispersion forces. DFT starts from a learned potential's guess (PET-MAD or PET-OMat) where that lies near the starting structure, and from the starting structure too where the guess goes far. A few collinear magnetic orders are tried wherever a moment survives, and the relaxation keeps the starting symmetry unless such an order lowers it. All this is at 0 K, for perfectly ordered crystals, without zero-point energy, spin–orbit coupling or a Hubbard U.", "caveats": ["Holding 4f in the core can leave false steps in formation energy against La and Lu, which keep it in the valence. We haven't measured them in PBE+D3. A frozen 4f shell overstates the lanthanides' contraction. In our r²SCAN tests against measured cells, insulators' volumes were typically 2% too large with Pr or Nd and 1 to 2% too small with Dy to Tm, against 0.5% too large with Y, La or Lu.", "Our PAW files hold the 4f electrons of Tm in the core, as those of a trivalent ion, so its 4f moments and levels are left out unless a method treats that shell by name."]}, "notes": ["Tm is calculated as trivalent, with its 4f electrons held in the core, so their moment and levels are left out. Its PAW file is pslibrary's, regenerated by Quantum ESPRESSO 7.5's atomic code with an added f projector that was set by agreement with VASP.", "Holding 4f in the core can leave false steps in formation energy against La and Lu, which keep it in the valence. We haven't measured them in PBE+D3. A frozen 4f shell overstates the lanthanides' contraction. In our r²SCAN tests against measured cells, insulators' volumes were typically 2% too large with Pr or Nd and 1 to 2% too small with Dy to Tm, against 0.5% too large with Y, La or Lu."], "values": {"volume_Å3_per_atom": 21.57, "density_g_per_cm3": 14.08, "formation_energy_eV_per_atom": -0.896, "band_gap_eV": 0.0, "magnetic_order_without_4f_moments": "none"}, "structure": {"cell": {"a": 3.507}, "sites": [["Tm", "1a", 0, 0, 0], ["Au", "1b", 0.5, 0.5, 0.5]], "relaxed_in": "PBE+D3", "starting_structure": "a measured one from the Crystallography Open Database", "before_relaxation": {"space_group": "Pm-3m", "cell": {"a": 3.52}, "sites": [["Tm", "1a", 0, 0, 0], ["Au", "1b", 0.5, 0.5, 0.5]]}}, "measured": ["Measured at an unlisted temperature: a = 3.520 Å (McMasters et al., Journal of the Less Common Metals, 1971; COD 1510316). The relaxed volume is 1.1% smaller."], "notes_on_the_results": {"notes": ["Relaxed TmAu: space group Pm-3m, 2 atoms in the primitive cell, 21.57 Å³ per atom, 14.08 g/cm³", "Neighbours: Tm has 8 Au at 3.04 Å and 6 Tm at 3.51 Å. Au has 8 Tm at 3.04 Å and 6 Au at 3.51 Å.", "Formation energy: −0.896 eV per atom, from hcp Tm (space group P6_3/mmc) and fcc Au (space group Fm-3m).", "Magnetism: no moments. No lower state came from starting with parallel spins. Tm's 4f moment is left out, since its 4f electrons are held in the core.", "Band gap (PBE+D3): none, so it is a metal. The density of states at the Fermi level, averaged over about 0.1 eV, is 0.47 per eV per atom."]}, "run_times": {"this_calculation": ["Our DFT code, PBE+D3 single point, 4 runs (2 atoms): from 1 s (1,372 k-points, light settings) to 5 s (1,372 k-points, spin-polarised, light settings) on 4 vCPUs (Intel Xeon), summing to 11 s.", "Our DFT code, PBE+D3 relaxation, 2 runs (2 atoms): 11 s (5,324 k-points, 4 steps) and 15 s (2,048 k-points, 7 steps) on 4 vCPUs (Intel Xeon).", "Our DFT code, PBE+D3 single point with band energies (2 atoms, 11×11×11 k-mesh, bands at 176 k-points): 3 s on 4 vCPUs (Intel Xeon).", "s-dftd3, D3 dispersion energies at several volumes (2 atoms): 1 s on 4 vCPUs (Intel Xeon).", "Together these used 2.7 vCPU-minutes."]}}